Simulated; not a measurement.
{"formula": "LiBa2Fe2N3", "space_group": "C2/c", "property": "electronic permittivity and Born charges", "method": {"name": "HSE06 perturbation theory, with the ions held, on the structure from r²SCAN, in its magnetic order", "program": "dft", "known_error": "In our tests of HSE06 on 15 magnetic insulators, beside four in which it gave no value or didn't finish, the electronic permittivity was typically 6% from the measured one, and no crystal's mean error was much over 10%, except in two compounds of Eu, whose values were 20 and 51% too high."}, "notes": ["The indices and the reflectance, at normal incidence, hold well below the gap and above the vibrations, and the polarisability is by Clausius and Mossotti's relation. A single permittivity is a mean over directions, and the single index and the reflectance follow from the mean electronic permittivity. The principal indices are listed lowest first, and the birefringence is their spread.", "Tensors have x along a and y in the plane of a and b, and a Born tensor is that of the atom at its site's listed position, with a row for each direction of the field. An element's sites are numbered in the structure's order.", "The structure's stability wasn't tested in HSE06.", "The remaining notes are on the crystal's structure and ground state.", "r²SCAN can choose the wrong magnetic order, or give one to a crystal that really has none."], "caution": "Some of these results are doubtful; see the notes after them.", "structure": {"cell": {"a": 6.877, "b": 11.785, "c": 6.779, "beta": 92.52}, "sites": [["Li", "4e", 0, 0.187, 0.25], ["Ba", "8f", 0.2461, 0.0689, 0.9018], ["Fe", "8f", 0.1347, 0.294, 0.6069], ["N", "4e", 0, 0.5991, 0.25], ["N", "8f", 0.1368, 0.1449, 0.5017]], "relaxed_in": "r²SCAN", "starting_structure": "a calculated one from the Materials Project"}, "values": {"electronic_permittivity": 7.06, "refractive_index": 2.66, "principal_refractive_indices": [2.442, 2.632, 2.879], "birefringence": 0.437, "reflectance_below_the_gap": 0.205, "electronic_polarisability_Å3_per_formula_unit": 21.9, "electronic_permittivity_tensor": [[7.33, 0, -1.14], [0, 6.93, 0], [-1.14, 0, 6.92]], "born_charges_e": [{"site": "Li", "mean": 1.03, "tensor": [[1.31, 0, 0.34], [0, 0.65, 0], [0.42, 0, 1.13]]}, {"site": "Ba", "mean": 2.82, "tensor": [[2.59, -0.4, 0.14], [-0.39, 3.27, -0.06], [0.07, -0.18, 2.61]]}, {"site": "Fe", "mean": 0.4, "tensor": [[0.41, -0.35, -1.43], [0.11, 0.98, 0.79], [-1.2, 0.8, -0.2]]}, {"site": "N1", "mean": -2.45, "tensor": [[-2.22, 0, 0.74], [0, -2.92, 0], [0.57, 0, -2.2]]}, {"site": "N2", "mean": -2.51, "tensor": [[-2.54, -0.2, 0.75], [-0.57, -3.12, -0.16], [0.63, -0.49, -1.87]]}]}, "ground_state": {"method": "r²SCAN", "program": "dft", "energy_above_hull_meV_per_atom": 0, "magnetic_order": "antiferromagnetic"}, "notes_on_the_results": {"notes": ["Where the gap without exact exchange is narrow or closed, as it is here, HSE06's electronic permittivity can be far off.", "The remaining notes are on the crystal's structure and ground state.", "Without a U, the gap in r²SCAN of a compound with moments on an open d shell can be several times too narrow."]}, "run_times": {"this_property": ["HSE06 single point (16 atoms, 32 k-points, spin-polarised): 68 s on 16 vCPUs (AMD EPYC).", "HSE06 DFPT permittivity and Born charges with their ground state (16 atoms, 32 k-points, further k-points of its own for the field's response, spin-polarised): 6.9 min on 32 vCPUs (AMD EPYC).", "Together these used 4.0 vCPU-hours."]}}